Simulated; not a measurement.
{"material": "amorphous B₆₇H₂₇C₆ at 2.210 g/cm³", "family": "covalent amorphous films", "design": {"base": "B", "second": "H", "second_percent": 27, "third": "C", "third_percent": 6, "fourth": null, "fourth_percent": 0, "packing": 102}, "nominal_atomic_percent": {"B": 67.0, "C": 6.0, "H": 27.0}, "method": "One cell of this glass, which learned potentials quenched from the melt and DFT then relaxed. One cell's values scatter about the glass's. Springs hindered gas molecules from forming while it was hot, and where there is Si they also hinder any O from bonding to C or H. The density is an input. So fast a quench leaves far more dangling bonds than a real film has, and the composition may really crystallise or unmix. VASP then calculated the cells in r²SCAN+rVV10 at one k-point, without spin. A cell counts as relaxed if no force is over 0.15 eV/Å. A learned potential proposes how the ions follow a strain or a field, and directions in which it slides are pinned. That can leave one cell's modulus a fifth too high. The moduli are Voigt's averages, an upper bound. Neighbours are counted within 0.4 Å of the sum of their covalent radii but not across four-membered rings, and their means are over the atoms other than hydrogen. The mean bond length averages each kind of bond's median, and leaves out bonds to hydrogen. The formation energy is from the elements' crystals and molecules, whose runs had their own cutoff and k-meshes, with no correction. The electrons' responses are plain r²SCAN's. The spectrum is of independent electrons on a finer mesh, with the empty bands raised by HSE06's shift. The index is at 633 nm, from ε∞ in a finite field, with that spectrum's dispersion. A defect's absorption can pull a cell's index below √ε∞.", "check_against_measurements": {"summary": "Against measurements on deposited films, at their measured densities, this method's mean error, and its root-mean-square error in a change, were: Young's modulus 15% high and 31% (9 cases, and 4 with no value); index 31% high and 76% (10 cases, and 7 with no value); dielectric constant κ 4% low and 23% (13 cases, and 1 with no value). Over amorphous materials of all sorts, they were 1% high and 2% for 50 bond lengths, and 1% high and 13% for 53 coordination numbers. The index did no better than predicting no change. No formation energy or thermal conductivity was compared.", "properties": {"Young's modulus": {"bar": "missed, with an error in a change of 31%, against a bar of 22% and 143% for predicting no change", "least_change_taken_as_resolved": "37%"}, "dielectric constant κ": {"bar": "missed, with an error in a change of 23%, against a bar of 15% and 40% for predicting no change", "least_change_taken_as_resolved": "27%"}, "mean bond length": {"bar": "missed, with an error in a change of 2.7% among films, against a bar of 2% and 22% for predicting no change", "least_change_taken_as_resolved": "4%"}, "mean coordination number": {"bar": "missed, with an error in a change of 13% (15% among films), against a bar of 10% and 69% for predicting no change", "least_change_taken_as_resolved": "17%"}}, "failed": {"refractive index": "an error in a change of 76%, against a bar of 3.5% and 18% for predicting no change"}}, "atoms_in_the_cell": {"B": 81, "C": 7, "H": 33}, "density_g_per_cm3": 2.21, "youngs_modulus_gpa": 268.29, "mean_coordination": 5.75, "mean_bond_length_angstrom": 1.726, "formation_energy_ev_per_atom": 0.187, "pressure_gpa": 19.418, "bulk_modulus_gpa": 182.607, "shear_modulus_gpa": 106.878, "hse06_gap_between_levels_at_gamma_ev": 1.037, "failures": ["It gave no response to a field. Its ε∞ was very uneven or far too large, as a level in the gap can make it, and is left out."], "structure_from_the_learned_potential": {"cubic_cell_side_angstrom": 9.07, "positions_angstrom": {"B": [[8.653, 3.72, 0.064], [0.474, 3.175, 2.141], [7.709, 0.372, 6.055], [8.136, 2.262, 8.425], [6.424, 6.528, 6.882], [7.918, 1.24, 3.077], [2.831, 5.339, 6.633], [1.18, 4.74, 2.517], [1.8, 0.095, 2.103], [2.404, 1.342, 5.02], [5.11, 0.153, 3.514], [5.212, 4.332, 2.698], [6.748, 6.646, 2.583], [3.092, 6.102, 8.128], [8.031, 8.65, 3.29], [0.456, 0.45, 3.128], [2.338, 7.508, 2.334], [7.105, 6.76, 5.353], [5.083, 1.392, 6.147], [7.784, 8.205, 4.957], [5.286, 2.562, 9.023], [0.169, 6.568, 7.243], [4.959, 2.763, 3.155], [1.097, 1.661, 1.91], [8.656, 2.258, 1.011], [1.165, 4.84, 4.195], [1.467, 5.628, 7.619], [3.239, 3.663, 6.799], [1.275, 6.17, 1.474], [2.451, 3.687, 0.382], [3.841, 6.788, 2.488], [2.572, 4.205, 3.475], [1.79, 8.397, 3.688], [6.727, 3.348, 8.268], [6.733, 1.679, 5.651], [4.213, 0.514, 5.017], [5.515, 1.509, 4.447], [9.012, 3.918, 3.545], [6.822, 7.631, 8.079], [4.418, 5.376, 1.57], [4.968, 8.722, 6.279], [4.404, 6.559, 4.158], [2.186, 3.202, 1.975], [6.119, 6.447, 4.129], [5.338, 6.822, 1.555], [7.186, 4.838, 0.161], [3.279, 2.563, 3.159], [6.949, 0.567, 4.26], [4.412, 1.322, 0.745], [5.766, 8.088, 0.3], [6.565, 1.565, 8.335], [5.865, 3.896, 0.687], [6.208, 5.305, 1.639], [7.495, 8.559, 0.229], [1.225, 3.569, 5.195], [0.262, 8.047, 4.27], [4.146, 4.828, 7.651], [1.587, 4.085, 6.807], [6.616, 5.089, 3.294], [8.413, 7.415, 8.547], [7.566, 6.048, 8.087], [2.175, 2.838, 7.94], [1.441, 7.839, 0.971], [1.971, 5.389, 0.166], [2.893, 1.544, 1.739], [8.897, 7.296, 1.106], [5.282, 7.592, 3.113], [3.816, 5.23, 3.228], [1.057, 4.138, 8.458], [8.914, 6.818, 5.494], [4.468, 1.376, 2.463], [7.919, 5.713, 6.429], [4.115, 8.016, 4.813], [0.263, 2.111, 3.562], [5.177, 5.064, 4.288], [6.303, 0.643, 6.98], [3.616, 4.917, 0.204], [5.796, 2.287, 1.663], [6.615, 8.139, 6.407], [7.683, 1.058, 0.457], [3.787, 3.339, 8.479]], "C": [[1.887, 1.3, 7.883], [7.56, 4.062, 3.869], [1.013, 2.055, 4.951], [2.668, 8.813, 4.919], [7.29, 1.775, 1.784], [4.507, 8.977, 0.199], [8.118, 7.338, 2.462]], "H": [[7.234, 2.716, 5.779], [2.809, 0.744, 7.79], [4.583, 2.213, 6.779], [2.316, 8.458, 5.894], [1.259, 0.977, 7.069], [5.247, 4.41, 5.262], [7.466, 4.141, 4.936], [5.476, 6.866, 0.266], [0.874, 5.92, 4.798], [2.984, 5.902, 5.614], [6.52, 3.734, 7.183], [8.73, 0.554, 6.595], [8.775, 2.137, 7.463], [4.203, 8.126, 6.943], [6.633, 8.379, 1.225], [9.06, 6.013, 1.063], [4.297, 9.055, 8.216], [8.152, 4.575, 6.292], [5.25, 4.747, 7.344], [3.719, 3.433, 5.759], [8.73, 6.635, 3.065], [0.312, 1.679, 5.676], [3.454, 7.208, 8.165], [5.399, 2.82, 4.316], [3.08, 1.94, 5.765], [8.127, 4.481, 0.986], [2.756, 1.694, 3.835], [1.829, 8.057, 8.957], [7.136, 3.106, 3.628], [5.316, 6.253, 6.738], [3.688, 8.414, 0.615], [0.176, 7.843, 7.606], [1.401, 0.935, 8.776]]}}, "structure_relaxed_by_dft": {"cubic_cell_side_angstrom": 9.07, "positions_angstrom": {"B": [[8.553, 3.763, 0.023], [0.377, 3.191, 2.222], [7.706, 0.417, 6.056], [8.165, 2.232, 8.43], [6.476, 6.542, 6.881], [7.915, 1.185, 2.989], [2.831, 5.271, 6.653], [1.091, 4.754, 2.539], [1.754, 0.125, 1.996], [2.406, 1.404, 5.04], [5.117, 0.179, 3.256], [5.216, 4.335, 2.723], [6.774, 6.649, 2.581], [3.141, 6.032, 8.144], [8.043, 8.648, 3.311], [0.439, 0.45, 3.08], [2.381, 7.543, 2.289], [7.166, 6.759, 5.348], [5.038, 1.333, 6.054], [7.906, 8.205, 4.985], [5.339, 2.634, 9.025], [0.207, 6.543, 7.298], [4.937, 2.754, 3.074], [0.938, 1.637, 1.858], [8.603, 2.332, 1.013], [1.168, 4.819, 4.243], [1.507, 5.6, 7.665], [3.228, 3.602, 6.795], [1.278, 6.164, 1.467], [2.443, 3.595, 0.418], [3.893, 6.864, 2.481], [2.552, 4.313, 3.434], [1.826, 8.405, 3.647], [6.788, 3.391, 8.273], [6.693, 1.68, 5.656], [4.275, 0.355, 4.888], [5.506, 1.421, 4.383], [8.967, 3.969, 3.634], [6.896, 7.662, 8.073], [4.459, 5.375, 1.579], [5.052, 8.667, 6.159], [4.418, 6.635, 4.152], [2.1, 3.216, 2.099], [6.14, 6.468, 4.14], [5.387, 6.817, 1.536], [7.154, 4.872, 0.129], [3.282, 2.55, 3.173], [7.088, 0.687, 4.308], [4.523, 1.34, 0.562], [5.796, 8.098, 0.246], [6.536, 1.631, 8.316], [5.545, 4.141, 0.568], [6.249, 5.306, 1.639], [7.561, 8.503, 0.309], [1.133, 3.573, 5.287], [0.32, 8.062, 4.183], [4.159, 4.756, 7.619], [1.566, 4.054, 6.83], [6.619, 5.081, 3.314], [8.466, 7.434, 8.542], [7.618, 6.056, 8.083], [2.135, 2.759, 7.945], [1.476, 7.86, 0.932], [2.009, 5.348, 0.221], [2.746, 1.572, 1.857], [8.942, 7.37, 1.113], [5.353, 7.623, 3.052], [3.824, 5.279, 3.226], [1.041, 4.098, 8.496], [8.955, 6.821, 5.506], [4.381, 1.391, 2.306], [7.968, 5.728, 6.446], [3.944, 7.824, 5.206], [0.181, 2.115, 3.6], [5.165, 5.097, 4.295], [6.265, 0.649, 6.982], [3.69, 4.803, 0.201], [5.814, 2.389, 1.647], [6.671, 8.144, 6.407], [7.739, 1.038, 0.469], [3.774, 3.224, 8.471]], "C": [[1.826, 1.209, 7.901], [7.522, 4.038, 3.979], [0.991, 2.077, 4.907], [2.699, 8.882, 4.852], [7.249, 1.823, 1.754], [4.508, 8.978, 0.044], [8.146, 7.344, 2.468]], "H": [[7.137, 2.735, 5.828], [2.74, 0.629, 7.833], [4.504, 2.138, 6.667], [2.246, 8.704, 5.849], [1.212, 0.885, 7.073], [5.182, 4.426, 5.264], [7.352, 4.169, 5.028], [5.493, 6.876, 0.242], [0.814, 5.981, 4.819], [2.969, 5.79, 5.614], [6.582, 3.712, 7.164], [8.732, 0.566, 6.603], [8.813, 2.097, 7.474], [4.128, 7.837, 6.596], [6.529, 8.43, 1.219], [9.059, 6.075, 1.013], [4.323, 9.004, 8.04], [8.258, 4.598, 6.298], [5.256, 4.755, 7.29], [3.698, 3.325, 5.768], [8.759, 6.619, 3.059], [0.404, 1.562, 5.665], [3.553, 7.122, 8.232], [5.414, 2.709, 4.238], [2.877, 1.777, 6.021], [8.062, 4.515, 0.982], [3.179, 2.268, 4.371], [1.903, 7.947, 8.908], [7.088, 3.101, 3.696], [5.359, 6.278, 6.82], [3.673, 8.448, 0.488], [0.255, 7.826, 7.583], [1.304, 0.856, 8.784]]}}, "run_times": ["melt and quenches on learned NEPs in LAMMPS, and an anneal on PET-MAD-S 1.6, 6 runs (121 to 126 atoms): 6,567 to 9,365 s each on 4 vCPUs (AMD EPYC).", "r²SCAN+rVV10 relaxation in VASP, 6 runs (121 to 126 atoms): 470 to 808 s each on 16 vCPUs (AMD EPYC, Intel Xeon).", "r²SCAN response to a field in VASP, 4 runs (121 to 124 atoms): 704 to 1,126 s each on 16 vCPUs (AMD EPYC, Intel Xeon).", "r²SCAN+rVV10 force constants in VASP, 4 runs (121 to 124 atoms): 552 to 822 s each on 16 vCPUs (AMD EPYC).", "r²SCAN+rVV10 elastic constants in VASP, 6 runs (121 to 126 atoms): 513 to 1,199 s each on 16 vCPUs (AMD EPYC, Intel Xeon).", "HSE06 levels in VASP, 4 runs (121 to 124 atoms): 38 to 62 s each on 16 vCPUs (AMD EPYC, Intel Xeon).", "r²SCAN optical spectrum in VASP, 4 runs (121 to 124 atoms): 198 to 285 s each on 16 vCPUs (AMD EPYC, Intel Xeon)."]}